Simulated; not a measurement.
{"formula": "V2MoSe4S2", "space_group": "P3m1", "property": "magnetocrystalline anisotropy and orbital moments", "method": {"name": "r²SCAN with spin–orbit coupling, by second variation with a local stand-in for r²SCAN's exchange–correlation kernel in the spins' response", "program": "dft", "known_error": "Our tests hardly cover such a crystal, and so don't give its error."}, "notes": ["These values belong to the calculated collinear order, which may well not be the real one, and another order would have others.", "Orbital moments are means over a site's atoms, within atomic spheres, in second variation, and positive where parallel to the atom's spin.", "None of the insulators with first-row d³ or high-spin d⁵ ions that we set against measurement had a measured anisotropy over 0.3 meV per magnetic atom. Where the calculated one was larger, PBE and r²SCAN have differed by as much as a factor of two or three.", "The finest k-mesh has 1,152 points, with 107 empty bands and a smearing of 0.05 eV.", "The anisotropy is for 0 K, and includes the dipolar energy. We haven't tested the orbital moments against measurements.", "The remaining notes are on the crystal's structure and ground state.", "r²SCAN+rVV10 can choose the wrong magnetic order, or give one to a crystal that really has none."], "caution": "Some of these results are doubtful; see the notes after them.", "values": {"anisotropy_constant_MJ_per_m3": -0.82, "anisotropy_energy_meV_per_magnetic_atom": -0.47, "easy_plane_at_right_angles_to": "c", "direction_is_clear_of_the_known_error": null, "orbital_moments_μB": {"spins along c": {"V1": -0.008, "V2": -0.008, "Se1": 0.001, "Se2": 0.001, "Se3": 0.001, "Se4": 0.001}, "spins along a": {"V1": 0.007, "V2": 0.007, "Se1": 0.002, "Se2": 0.002, "Se3": 0.002, "Se4": 0.002}}}, "structure": {"cell": {"a": 3.269, "c": 19.658}, "sites": [["V", "1a", 0, 0, 0], ["V", "1b", "1/3", "2/3", 0.33], ["Mo", "1a", 0, 0, 0.6508], ["Se", "1a", 0, 0, 0.2486], ["Se", "1a", 0, 0, 0.4112], ["Se", "1b", "1/3", "2/3", 0.0814], ["Se", "1b", "1/3", "2/3", 0.9187], ["S", "1b", "1/3", "2/3", 0.5731], ["S", "1b", "1/3", "2/3", 0.7284]], "relaxed_in": "r²SCAN+rVV10", "starting_structure": "a calculated one from the Alexandria database"}, "ground_state": {"method": "r²SCAN+rVV10", "program": "dft", "energy_above_hull_meV_per_atom": 35, "magnetic_order": "ferrimagnetic", "kind_of_order_is_decided_in_this_method": false}, "notes_on_the_results": {"notes": ["In the calculated order, spins are parallel out to 6.54 Å, and opposed in all of the V1–V2 pairs at 6.76 Å and in all at 7.50 Å. An element's sites are numbered as they come in the structure. The real crystal's pattern can be another.", "These values may be far off, even in sign, since it is an insulator whose V has 0 of one spin's d orbitals, and none of the other's, over 80% full.", "Spin–orbit coupling is added to the collinear state by second variation. In r²SCAN the spin moments within atomic spheres are V1 1.01, V2 −1.01, Se1 0.08, Se2 0.08, Se3 −0.08, Se4 −0.08 μB. Without spin–orbit coupling, and on a rough k-mesh, the gap is about 0.3 eV.", "The spins come out lying in the plane at right angles to c. Along c they cost 0.47 meV per magnetic atom more, so K = −0.82 MJ/m³, to within about 0.03 from the k-points and their smearing.", "In meV per magnetic atom, the energy along a less that along c is made of −0.45 from spin–orbit coupling in second variation and −0.01 from the dipolar fields of every atom's moment, an anion's too (without a sample's shape). Half the change in each element's spin–orbit energy is V −0.16, Mo +0.00, Se −0.28, S +0.00. That splits what two elements cause together equally between them, and would add up to the first part if second order were exact.", "The DFT code's own check of how the spins respond is poor here, so second variation may be far off a self-consistent result.", "The remaining notes are on the crystal's structure and ground state.", "The magnetic order is undecided, since the lowest states are too close to rank with confidence. Its opposed V moments are equal, as in an antiferromagnet, and it counts as ferrimagnetic only because no symmetry relates their sites.", "The gap depends on the order: in r²SCAN+rVV10 and on the same k-points, another state, with a net moment of 2.0 μB per formula unit, has a gap that is 0.07 eV narrower.", "Calculated moments can open a gap as narrow as this crystal's in one that is really a metal, as r²SCAN's do in TaSe₂, though a real gap may also be wider."]}, "run_times": {"this_property": ["r²SCAN single point with force-theorem magnetic anisotropy (9 atoms, 144 k-points, spin-polarised): 85 s on 4 vCPUs (AMD EPYC).", "r²SCAN single point with force-theorem magnetic anisotropy (9 atoms, 144 k-points, 1,152-point k-mesh for the non-self-consistent bands, spin-polarised): 85 s on 16 vCPUs (AMD EPYC).", "pymatgen, Ewald sums of magnetic dipoles: 1 s on 4 vCPUs (Intel Xeon).", "Together these used 28 vCPU-minutes."]}}